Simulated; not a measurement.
{"formula": "MgCdSeS", "space_group": "P3m1", "property": "electric field gradients and quadrupole couplings", "method": {"name": "r²SCAN+rVV10", "program": "dft", "known_error": "In our tests on 74 crystals, 83 quadrupole couplings of various elements lay typically 10% from the measured ones, and within 25% four times in five, though small ones can be far off."}, "notes": ["The gradients are for atoms at rest. Vzz is the tensor's principal value of largest size. A coupling is the size of eQVzz/h, for the isotope's tabulated quadrupole moment Q (Stone, IAEA, INDC(NDS)-0833, 2021).", "The remaining notes are on the crystal's structure and ground state.", "The gap in r²SCAN+rVV10 is typically 20 to 30% too narrow, by our tests."], "structure": {"cell": {"a": 4.176, "c": 6.747}, "sites": [["Mg", "1a", 0, 0, 0], ["Cd", "1b", "1/3", "2/3", 0.4843], ["Se", "1b", "1/3", "2/3", 0.876], ["S", "1a", 0, 0, 0.3619]], "relaxed_in": "r²SCAN+rVV10", "starting_structure": "a calculated one from the Open Quantum Materials Database"}, "values": {"sites": {"Mg": {"Vzz_1e21_V_per_m2": -0.18, "asymmetry": 0.0, "Vzz_axis": "along c (towards a neighbouring S)", "isotope": "25Mg", "quadrupole_coupling_size_MHz": 0.865, "highest_NQR_line_MHz": 0.26}, "Cd": {"Vzz_1e21_V_per_m2": 0.77, "asymmetry": 0.0}, "Se": {"Vzz_1e21_V_per_m2": 8.12, "asymmetry": 0.0}, "S": {"Vzz_1e21_V_per_m2": -3.71, "asymmetry": 0.0, "isotope": "33S", "quadrupole_coupling_size_MHz": 6.23, "highest_NQR_line_MHz": 3.12}}}, "ground_state": {"method": "r²SCAN+rVV10", "program": "dft", "energy_above_hull_meV_per_atom": 79, "magnetic_order": "none"}, "run_times": {"this_property": ["r²SCAN+rVV10 single point with electric field gradients (4 atoms, 450 k-points): 12 s on 4 vCPUs (AMD EPYC)."]}}